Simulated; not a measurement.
{"formula": "K2NiSe2", "space_group": "Immm", "property": "orbital make-up of the electronic states", "method": {"name": "r²SCAN+rVV10, with Löwdin's projections of the states", "program": "our DFT code", "known_error": "In our tests on 61 crystals, our DFT code and VASP agreed within 0.05 eV on a centre and 1 point on a share nine times in ten, but another choice of orbitals often changes a share by 10 to 60% of itself, and typically moves a centre by 0.1 eV, or by 0.3 for an early metal's d and 0.7 for a metal's p."}, "notes": ["Our DFT code projects the states on free atoms' orbitals, made orthogonal by Löwdin's method, and our own script averages over energy, so counts and shares are approximate.", "A shell's centre is the mean energy of the middle 80% of its filled states, over all its element's atoms, and its marks are the means around their 10% and 90% points. Its count includes its share of the bonds, so a formally empty shell has one too.", "Energies are from the valence-band top, and states are counted down to −12 eV, or −17 for K 3p and Se 4p. A shell may have gaps between its marks, so its centre is a mean and needn't be a level. Weight in a distant band can pull a mark far out, and the centre too.", "The shares of the highest filled and the lowest empty state are means over any states that are degenerate with them. Those within 0.3 eV can differ, since a flatter band nearby can outweigh that state.", "The rest of the states lies in shells that aren't named, such as most elements' outer s, or in no orbital, as between the atoms. Most metals' empty p shells aren't projected on, so their neighbours' counts and shares take in part of that weight.", "These states are calculated without spin–orbit coupling, which would split Se 4p."], "caution": "The crystal's structure or ground state is in some doubt; see the notes after the results.", "values": {"filled_shells": {"K 3p": {"electrons_per_atom": 6.0, "centre_eV": -14.42, "lower_mark_eV": -14.7, "upper_mark_eV": -14.2}, "Ni 3d": {"electrons_per_atom": 8.8, "centre_eV": -1.2, "lower_mark_eV": -3.2, "upper_mark_eV": -0.3}, "Se 4p": {"electrons_per_atom": 5.0, "centre_eV": -2.74, "lower_mark_eV": -4.5, "upper_mark_eV": -0.8}}, "shares_within_0.3_eV_of_the_valence_band_top_percent": {"Ni 3d": 70, "Se 4p": 26, "the rest": 3}, "shares_within_0.3_eV_of_the_conduction_band_bottom_percent": {"Ni 3d": 48, "Se 4p": 37, "the rest": 15}, "shares_of_the_highest_filled_state_percent": {"Ni 3d": 69, "Se 4p": 30, "the rest": 1}, "shares_of_the_lowest_empty_state_percent": {"Ni 3d": 51, "Se 4p": 31, "the rest": 18}}, "structure": {"cell": {"a": 3.559, "b": 7.327, "c": 9.603}, "sites": [["K", "4i", 0, 0, 0.3056], ["Ni", "2b", 0, 0.5, 0.5], ["Se", "4g", 0, 0.2109, 0]], "relaxed_in": "r²SCAN+rVV10", "starting_structure": "a calculated one from the Alexandria database"}, "ground_state": {"method": "r²SCAN+rVV10", "program": "our DFT code", "energy_above_hull_meV_per_atom": 0, "magnetic_order": "none"}, "notes_on_the_results": {"notes": ["The highest energy at which K 3p holds most of the states is −14.20 eV, and the next band begins 0.40 eV above that.", "The remaining notes are on the crystal's structure and ground state.", "Learned potentials relaxed some other structures of this formula and put them higher, and DFT didn't calculate them, so one may still be lower.", "At its size, the gap in r²SCAN+rVV10 is typically 20 to 40% too narrow, by our tests, and can be under half the real one."]}, "run_times": {"this_property": ["Our DFT code, r²SCAN+rVV10 single point with density of states (5 atoms, 9×9×9 k-mesh, 17×17×17 k-mesh for the density of states): 14 s on 16 vCPUs (AMD EPYC)."]}}